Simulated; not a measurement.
{"formula": "La2MgNi4Sb3", "space_group": "P-4m2", "property": "electric field gradients and quadrupole couplings", "method": {"name": "r²SCAN", "program": "our DFT code", "known_error": "In our tests on 74 crystals, 83 quadrupole couplings of various elements lay typically 10% from the measured ones, and within 25% four times in five, though small ones can be far off."}, "notes": ["The gradients are for atoms at rest. Vzz is the tensor's principal value of largest size. A coupling is the size of eQVzz/h, for the isotope's tabulated quadrupole moment Q (Stone, IAEA, INDC(NDS)-0833, 2021). A site's number counts its element's sites in the structure's order.", "Spin–orbit coupling is left out, which can move the gradients at and beside Sb. In our tests it moved some heavy elements' by next to nothing, and Bi's in Bi₂Se₃ by over half."], "caution": "Some of these results are doubtful; see the notes after them.", "values": {"sites": {"La": {"Vzz_1e21_V_per_m2": 5.4, "asymmetry": 0.79, "isotope": "139La", "quadrupole_coupling_size_MHz": 26.9, "highest_NQR_line_MHz": 5.38}, "Mg": {"Vzz_1e21_V_per_m2": -0.25, "asymmetry": 0.0, "isotope": "25Mg", "quadrupole_coupling_size_MHz": 1.2, "highest_NQR_line_MHz": 0.359}, "Ni1": {"Vzz_1e21_V_per_m2": 1.24, "asymmetry": 0.0, "isotope": "61Ni", "quadrupole_coupling_size_MHz": 4.86, "highest_NQR_line_MHz": 2.43}, "Ni2": {"Vzz_1e21_V_per_m2": -0.12, "asymmetry": 0.0, "isotope": "61Ni", "quadrupole_coupling_size_MHz": 0.473, "highest_NQR_line_MHz": 0.237}, "Ni3": {"Vzz_1e21_V_per_m2": 2.29, "asymmetry": 0.45, "isotope": "61Ni", "quadrupole_coupling_size_MHz": 8.99, "highest_NQR_line_MHz": 4.64}, "Sb1": {"Vzz_1e21_V_per_m2": -5.32, "asymmetry": 0.0, "Vzz_axis": "along c", "isotope": "121Sb", "quadrupole_coupling_size_MHz": 69.8, "highest_NQR_line_MHz": 20.9}, "Sb2": {"Vzz_1e21_V_per_m2": 3.02, "asymmetry": 0.95, "Vzz_axis": "along c (towards a neighbouring Ni)", "isotope": "121Sb", "quadrupole_coupling_size_MHz": 39.6, "highest_NQR_line_MHz": 10.6}}}, "structure": {"cell": {"a": 4.38, "c": 10.326}, "sites": [["La", "2g", 0, 0.5, 0.2628], ["Mg", "1a", 0, 0, 0], ["Ni", "1c", 0.5, 0.5, 0.5], ["Ni", "1d", 0, 0, 0.5], ["Ni", "2g", 0, 0.5, 0.8691], ["Sb", "1b", 0.5, 0.5, 0], ["Sb", "2g", 0, 0.5, 0.6273]], "relaxed_in": "r²SCAN", "starting_structure": "a calculated one from the Alexandria database"}, "ground_state": {"method": "r²SCAN", "program": "our DFT code", "energy_above_hull_meV_per_atom": 45, "magnetic_order": "none"}, "notes_on_the_results": {"notes": ["By Löwdin's projections, Sb1's p orbital along the axis of Vzz holds 1.30 electrons, and the two across it 1.36 each on average; Sb2's p orbital along the axis of Vzz holds 1.24 electrons, and the two across it 1.26 each on average. These counts move charge from anions to cations, so they compare only between sites with like neighbours, and to about 0.03 electron. In our tests an imbalance of under 0.2 electron followed the gradient poorly.", "The gradient at Ni1, Ni2 and Ni3 is less sure than the known error says. In our repeats of gradients over 0.3 × 10²¹ V/m² that passed our other checks, our DFT code's and VASP's sizes differed by over a quarter at 17 of 48 sites of Ni and 12 of 44 of Ir, against 4% of all others.", "At La, Mg, Ni1, Ni2 and Ni3, a coarser mesh of k-points may change the gradient by up to a quarter, or by 0.04 × 10²¹ V/m² where it is small.", "Where the asymmetry is near 1, Vzz's sign and axis say little."]}, "run_times": {"this_property": ["Our DFT code, r²SCAN single point with electric field gradients, 2 runs (10 atoms): 22 s (968 k-points) and 36 s (1,960 k-points) on 16 vCPUs (AMD EPYC).", "Our DFT code, r²SCAN single point (10 atoms, 432 k-points): 55 s on 4 vCPUs (AMD EPYC).", "Together these used 19 vCPU-minutes."]}}